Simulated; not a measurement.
{"formula": "C16H17NO2", "space_group": "P-1", "property": "spin–orbit splittings at the band edges", "method": {"name": "r²SCAN with spin–orbit coupling", "program": "dft", "known_error": "In our tests on 11 semiconductors with no atom heavier than tellurium, r²SCAN's split-off energies were typically 5% under the measured ones (in Carrier and Wei, arXiv:cond-mat/0403409), while its gaps are usually too narrow, and its spin splittings have had only one test against measurement (Sakano et al., arXiv:1205.3005)."}, "notes": ["The bands, and so the gap, were made self-consistent with spin–orbit coupling, with no atom moved.", "The crystal has an inversion, which with time reversal keeps every level twofold, so no band's spins are split.", "Coordinates of k are in the reciprocal axes of the conventional cell.", "The remaining notes are on the crystal's structure and ground state.", "In a crystal of molecules, the gap in r²SCAN+rVV10 was typically 35 to 45% narrower than by G₀W₀ in our tests."], "values": {"r²SCAN_gap_without_the_coupling_eV": 3.08, "r²SCAN_gap_with_the_coupling_eV": 3.08, "valence_top_at": "zone-boundary point k = (0, 0.5, 0)", "conduction_bottom_at": "zone-boundary point k = (−0.5, 0.5, 0.5)", "valence_spin_splitting_meV": 0, "valence_spin_splitting_coefficient_α_eV_Å": 0, "conduction_spin_splitting_meV": 0, "conduction_spin_splitting_coefficient_α_eV_Å": 0}, "structure": {"cell": {"a": 7.748, "b": 9.287, "c": 9.909, "alpha": 107.06, "beta": 102.87, "gamma": 107.68}, "sites": [["C", "2i", 0.0284, 0.022, 0.1922], ["C", "2i", 0.1483, 0.4819, 0.6813], ["C", "2i", 0.158, 0.5596, 0.8398], ["C", "2i", 0.1683, 0.05, 0.7925], ["C", "2i", 0.1743, 0.9313, 0.6514], ["C", "2i", 0.1983, 0.2153, 0.7762], ["C", "2i", 0.2453, 0.3489, 0.9224], ["C", "2i", 0.2707, 0.5806, 0.1026], ["C", "2i", 0.2712, 0.7309, 0.1843], ["C", "2i", 0.3159, 0.3413, 0.0594], ["C", "2i", 0.3297, 0.072, 0.9283], ["C", "2i", 0.3322, 0.486, 0.1749], ["C", "2i", 0.3344, 0.7839, 0.3402], ["C", "2i", 0.3681, 0.2078, 0.0737], ["C", "2i", 0.3909, 0.5398, 0.331], ["C", "2i", 0.3928, 0.6901, 0.4137], ["H", "2i", 0.0419, 0.9413, 0.0935], ["H", "2i", 0.0091, 0.3789, 0.6175], ["H", "2i", 0.0501, 0.1398, 0.1826], ["H", "2i", 0.0629, 0.9145, 0.5515], ["H", "2i", 0.0675, 0.2007, 0.6942], ["H", "2i", 0.1448, 0.0433, 0.2912], ["H", "2i", 0.1581, 0.5742, 0.6335], ["H", "2i", 0.1488, 0.8122, 0.6592], ["H", "2i", 0.2245, 0.8043, 0.1302], ["H", "2i", 0.263, 0.4394, 0.6728], ["H", "2i", 0.3149, 0.9765, 0.6387], ["H", "2i", 0.3147, 0.2463, 0.7301], ["H", "2i", 0.3006, 0.9573, 0.9454], ["H", "2i", 0.3368, 0.9013, 0.4054], ["H", "2i", 0.4334, 0.4633, 0.3838], ["H", "2i", 0.4654, 0.0998, 0.9049], ["H", "2i", 0.4389, 0.7346, 0.5355], ["O", "2i", 0.118, 0.6779, 0.8805], ["O", "2i", 0.447, 0.2084, 0.1963], ["N", "2i", 0.2188, 0.4953, 0.9459]], "relaxed_in": "r²SCAN+rVV10", "starting_structure": "a measured one from the Crystallography Open Database"}, "ground_state": {"method": "r²SCAN+rVV10", "program": "dft", "energy_above_hull_meV_per_atom": 139, "magnetic_order": "none"}, "notes_on_the_results": {"notes": ["Without the coupling, neither edge is a threefold level that lies clear of the other bands, so no split-off energy is given.", "The remaining notes are on the crystal's structure and ground state.", "Its volume ends 7% smaller than in the measured structure from which it began. The calculation leaves out thermal and zero-point expansion."]}, "run_times": {"this_property": ["r²SCAN single point, 2 runs (72 atoms): 10 s (18 k-points) and 25 s (80 k-points) on 16 vCPUs.", "r²SCAN single point with band energies, 3 runs (72 atoms, 18 k-points): from 9 s (bands at 15 k-points) to 38 s (bands at 77 k-points) on 16 vCPUs, summing to 61 s.", "r²SCAN+SOC single point with band energies (72 atoms, 18 k-points, with a search for the band edges over many further k-points): 19 s on 16 vCPUs (AMD EPYC).", "Together these used 31 vCPU-minutes."]}}